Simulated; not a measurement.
{"formula": "BaGa2O3S", "space_group": "Imm2", "property": "Bader charges", "method": {"name": "r²SCAN, with Bader's analysis of the density", "program": "our DFT code", "known_error": "In our tests on over 100 crystals, our DFT code's and VASP's mean charges of an element differed by 0.01 e in the median, and by about 0.3 e at most, in perchlorates, where our DFT code's match a calculation with all the electrons."}, "notes": ["A Bader charge is not an oxidation state: in a salt it's usually smaller, and in an alloy it also counts how the atoms share the space.", "Our own script averages the atoms' charges, and gives any maximum of the density on a bond between two like atoms of a non-metal or metalloid to those atoms.", "The remaining notes are on the crystal's structure and ground state.", "The gap in r²SCAN is typically 20 to 30% too narrow, by our tests."], "values": {"mean_charges_e": {"Ba": 1.62, "Ga": 1.78, "O": -1.35, "S": -1.13}, "mean_basin_volumes_Å3": {"Ba": 25.1, "Ga": 9.7, "O": 16.5, "S": 28.3}}, "structure": {"cell": {"a": 8.957, "b": 9.911, "c": 5.509}, "sites": [["Ba", "2a", 0, 0, 0], ["Ba", "2b", 0, 0.5, 0.3278], ["Ga", "8e", 0.1951, 0.1879, 0.4879], ["O", "4d", 0, 0.2017, 0.3883], ["O", "8e", 0.2176, 0.1717, 0.8188], ["S", "4c", 0.304, 0, 0.3303]], "relaxed_in": "r²SCAN", "starting_structure": "a calculated one, made by putting other elements into a structure from the Materials Project or the Crystallography Open Database and relaxing it with the learned potential PET-OMat"}, "ground_state": {"method": "r²SCAN", "program": "our DFT code", "energy_above_hull_meV_per_atom": 14, "magnetic_order": "none"}, "run_times": {"this_property": ["Our DFT code, r²SCAN single point with Bader charges (14 atoms, 192 k-points): 36 s on 4 vCPUs (AMD EPYC)."]}}